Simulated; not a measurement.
{"formula": "Rb2O2H2SeCl4", "space_group": "Cmc2_1", "property": "effective masses", "method": {"name": "r²SCAN without spin–orbit coupling or phonons, as the bare bands' conductivity masses, averaged over each edge's carriers at 300 K", "program": "The DFT code and BoltzTraP2 26.3.1", "known_error": "In our tests against HSE06 with spin–orbit coupling, r²SCAN's mean masses were 8% off for the electrons of 12 semiconductors and 13% off for the holes of nine, which were mostly too light."}, "notes": ["A carrier's mass is the harmonic mean over directions.", "The distance to the next band is the least at one k-point, among the states within 0.1 eV of the edge.", "Coordinates of k are in the reciprocal axes of the conventional cell.", "The remaining notes are on the crystal's structure and ground state.", "The gap in r²SCAN is typically 20 to 30% too narrow, by our tests."], "structure": {"cell": {"a": 10.445, "b": 9.981, "c": 9.229}, "sites": [["Rb", "8b", 0.2141, 0.2411, 0], ["O", "4a", 0, 0.04, 0.9975], ["O", "4a", 0, 0.4546, 0.9498], ["H", "4a", 0, 0.0035, 0.4041], ["H", "4a", 0, 0.0331, 0.5663], ["Se", "4a", 0, 0.4876, 0.7785], ["Cl", "4a", 0, 0.2421, 0.7017], ["Cl", "4a", 0, 0.2654, 0.2897], ["Cl", "8b", 0.2376, 0.4955, 0.7492]], "relaxed_in": "r²SCAN", "starting_structure": "a measured one from the Crystallography Open Database"}, "values": {"electron_mass_mₑ": 1.1, "electron_masses_by_direction_mₑ": {"along b": 0.72, "along a": 0.77, "along c": 15}, "electron_density_of_states_mass_mₑ": 2.9, "effective_density_of_conduction_states_at_300_K_per_cm3": 1.3e+20, "conduction_bottom_at": "zone-boundary point k = (0.5, 0.5, 0)", "distance_to_the_next_conduction_band_eV": 0.0, "hole_mass_mₑ": 2.2, "hole_masses_by_direction_mₑ": {"along b": 1.5, "along a": 1.6, "along c": 9.2}, "hole_density_of_states_mass_mₑ": 2.5, "effective_density_of_valence_states_at_300_K_per_cm3": 9.9e+19, "valence_top_at": "zone-boundary point k = (1, 0, 0)", "distance_to_the_next_valence_band_eV": 0.0}, "ground_state": {"method": "r²SCAN", "program": "dft", "energy_above_hull_meV_per_atom": 0, "magnetic_order": "none"}, "run_times": {"this_property": ["r²SCAN single point with band energies, 5 runs (22 atoms, 32 k-points): from 14 s (bands at 26 k-points) to 62 s (bands at 320 k-points) on 16 vCPUs (AMD EPYC), summing to 3.6 min.", "BoltzTraP2, band interpolation and Boltzmann transport (22 atoms, 8 bands, 406 irreducible k-points): 3 s on 4 vCPUs (Intel Xeon).", "Together these used 58 vCPU-minutes."]}}